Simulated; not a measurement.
{"formula": "Sr3Cu2IrO9", "space_group": "P-3m1", "property": "electric field gradients and quadrupole couplings", "method": {"name": "r²SCAN", "program": "dft", "known_error": "These runs use the DFT code's usual PAW data, as the ground state did."}, "notes": ["The gradients are for atoms at rest. Vzz is the tensor's principal value of largest size. A coupling is the size of eQVzz/h, for the isotope's tabulated quadrupole moment Q (Stone, IAEA, INDC(NDS)-0833, 2021). A site's number counts its element's sites in the structure's order.", "Spin–orbit coupling is left out, which can move the gradients at and beside Ir. In our tests it moved some heavy elements' by next to nothing, and Bi's in Bi₂Se₃ by over half.", "The gradients are those of the magnetic state, whose order, uneven filling of the orbitals or slight distortion can give a site a gradient or an asymmetry that the structure's symmetry forbids. Where it makes a site's atoms differ, the largest is given. An NQR line leaves out the hyperfine field of that order, which would split it.", "The gradient at Ir depends on how its open d shell is filled, which spin–orbit coupling, left out here, can change. In our tests on four salts of Fe with nearly degenerate d orbitals, the splittings were mostly 1.6 to 3 times too large.", "The remaining notes are on the crystal's structure and ground state.", "Without a U, r²SCAN can turn an insulating oxide or halide with moments into a metal.", "The magnetic orders were compared without spin–orbit coupling, which is strong on Ir, and can change which is lowest.", "r²SCAN can give a metal moments that are too large, or that the real one lacks, and can choose the wrong order."], "caution": "Some of these results are doubtful; see the notes after them.", "structure": {"cell": {"a": 5.489, "c": 6.781}, "sites": [["Sr", "1a", 0, 0, 0], ["Sr", "2d", "1/3", "2/3", 0.3208], ["Cu", "2d", "1/3", "2/3", 0.8437], ["Ir", "1b", 0, 0, 0.5], ["O", "3e", 0.5, 0, 0], ["O", "6i", 0.165, 0.835, 0.6628]], "relaxed_in": "r²SCAN", "starting_structure": "a calculated one from the Alexandria database"}, "values": {"sites": {"Sr1": {"Vzz_1e21_V_per_m2": 3.54, "asymmetry": 0.0, "isotope": "87Sr", "quadrupole_coupling_size_MHz": 26.1, "highest_NQR_line_MHz": 4.35}, "Sr2": {"Vzz_1e21_V_per_m2": -1.14, "asymmetry": 0.0, "isotope": "87Sr", "quadrupole_coupling_size_MHz": 8.43, "highest_NQR_line_MHz": 1.41}, "Cu": {"Vzz_1e21_V_per_m2": -1.54, "asymmetry": 0.0, "isotope": "63Cu", "quadrupole_coupling_size_MHz": 8.2, "highest_NQR_line_MHz": 4.1}, "Ir": {"Vzz_1e21_V_per_m2": -0.38, "asymmetry": 0.0, "Vzz_axis": "along c", "isotope": "191Ir", "quadrupole_coupling_size_MHz": 7.49, "highest_NQR_line_MHz": 3.74}, "O1": {"Vzz_1e21_V_per_m2": 19.6, "asymmetry": 0.02, "isotope": "17O", "quadrupole_coupling_size_MHz": 12.1, "highest_NQR_line_MHz": 3.64}, "O2": {"Vzz_1e21_V_per_m2": 11.2, "asymmetry": 0.01, "isotope": "17O", "quadrupole_coupling_size_MHz": 6.91, "highest_NQR_line_MHz": 2.07}}}, "ground_state": {"method": "r²SCAN", "program": "dft", "energy_above_hull_meV_per_atom": 52, "magnetic_order": "antiferromagnetic", "kind_of_order_is_decided_in_this_method": false}, "notes_on_the_results": {"notes": ["By Löwdin's projections in the DFT code, Ir's d orbitals hold 6.57 electrons, and dxy + dx²−y² − (dxz + dyz)/2 − dz² is 0.00, with z along the axis of Vzz. These counts move charge from anions to cations, so they compare only between sites with like neighbours, and to about 0.03 electron. A positive imbalance makes Vzz more positive, but uneven p orbitals, which aren't counted, often outweigh it.", "The gradient at Ir is less sure than the known error says.", "At Sr1, Sr2, Cu, O1 and O2, a coarser mesh of k-points may change the gradient by up to a quarter, or by 0.04 × 10²¹ V/m² where it is small.", "The remaining notes are on the crystal's structure and ground state.", "The magnetic order is undecided, since the lowest states are too close to rank with confidence."]}, "run_times": {"this_property": ["r²SCAN single point with electric field gradients (30 atoms, 400 k-points, spin-polarised): 40 s on 16 vCPUs (Intel Xeon).", "r²SCAN single point with electric field gradients on a coarser k-mesh as a check (30 atoms, 144 k-points, spin-polarised): 75 s on 4 vCPUs (Intel Xeon).", "r²SCAN single point (30 atoms, 243 k-points, spin-polarised): 34 s on 16 vCPUs (AMD EPYC).", "Together these used 25 vCPU-minutes."]}}